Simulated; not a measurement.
{"formula": "PdAsSe3", "space_group": "P2_1/m", "property": "plasma frequency and Fermi velocity", "method": {"name": "r²SCAN+rVV10", "program": "The DFT code and BoltzTraP2 26.3.1", "known_error": "In our tests on 28 metals, its plasma frequencies missed the measured ones by 13% in the median and were mostly too high, most of all in the magnets Fe and FeSn, at 1.7 and 2.6 times the measured."}, "notes": ["BoltzTraP2 interpolated the bands from 1963 irreducible k-points. The sums over the Fermi surface are at 300 K, without spin–orbit coupling. The plasma frequency is Drude's, unscreened. All electrons are taken to have one mean free path λ, which isn't calculated. Correlations that make electrons heavier are left out."], "structure": {"cell": {"a": 6.365, "b": 3.724, "c": 9.075, "beta": 90.53}, "sites": [["Pd", "2e", 0.0835, 0.25, 0.3217], ["As", "2e", 0.411, 0.25, 0.6976], ["Se", "2e", 0.0867, 0.25, 0.8344], ["Se", "2e", 0.4041, 0.25, 0.158], ["Se", "2e", 0.7816, 0.25, 0.501]], "relaxed_in": "r²SCAN+rVV10", "starting_structure": "a calculated one from the Alexandria database"}, "values": {"plasma_frequency_eV": 3.07, "rms_fermi_velocity_1e5_m_per_s": 3.22, "resistivity_times_mean_free_path_1e-16_ohm_m2": 18.0, "lowest_plasma_frequency_eV": 2.54, "highest_plasma_frequency_eV": 3.39, "resistivity_times_mean_free_path_along_best_axis_1e-16_ohm_m2": 14.7, "resistivity_times_mean_free_path_along_worst_axis_1e-16_ohm_m2": 25.1}, "ground_state": {"method": "r²SCAN+rVV10", "program": "dft", "energy_above_hull_meV_per_atom": 70, "magnetic_order": "none"}, "notes_on_the_results": {"notes": ["The plasma frequency is 3.39 eV at 19° from [101], 3.20 along b and 2.54 along [10−1], with a root mean square of 3.07. On their own k-mesh, these sums have 0.75 states per eV and atom at the Fermi level.", "The resistivity times λ is 14.7 × 10⁻¹⁶ Ω m² at 16° from [101], 17.1 along b and 25.1 at 4° from [10−1], with a harmonic mean of 18.0."]}, "run_times": {"this_property": ["r²SCAN+rVV10 single point with band energies, 8 runs (10 atoms, 216 k-points): from 11 s (bands at 104 k-points) to 51 s (bands at 982 k-points) on 16 vCPUs (Intel Xeon), summing to 3.3 min.", "BoltzTraP2, band interpolation and Boltzmann transport, 4 runs (10 atoms, 5 bands): from 3 s (104 irreducible k-points) to 18 s (1,963 irreducible k-points) on 4 vCPUs (AMD EPYC), summing to 30 s.", "Together these used 55 vCPU-minutes."]}}